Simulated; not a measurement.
{"formula": "CaCoC2", "space_group": "Cc", "property": "relaxed structure and formation energy", "method": {"name": "r²SCAN", "program": "dft", "known_error": "On magnetic metals in our tests, it missed measured formation enthalpies by 0.08 eV per atom and volumes by 2% on average. Its competing phases and elements may have used any of our builds. Put on one zero, their energies agreed within 0.13 meV per atom in nine of ten, but about one magnetic run in fifty ended in another state."}, "notes": ["A learned potential took the relaxation's first steps, and DFT finished it. No distortion of lower symmetry was looked for, except any that an order of spins or orbitals brings, so the crystal may be unstable against one.", "The hull is built from a list of measured and predicted phases of these elements, in the same method. Most of those were relaxed by a learned potential and then loosely by DFT, which in a few left the potential's cell as it was.", "In our tests the cohesive energies of 22 transition metals missed by 0.4 eV per atom on average, and a compound carries its elements' errors in proportion.", "A label such as C1 counts that element's sites, in the structure's order.", "r²SCAN puts the magnetic metals Cr, Fe and Co too low in energy beside many of their compounds, so one that has been made can seem unstable, most of all where that element is among its competing phases. In our tests, the formation energies of CoSb, Co₂P, Zr₂Co, HfCo₂, FeGe, FeSi and Cr₃Si lay about 0.1 to 0.2 eV per atom above measured ones, but those of Pt's alloys with Cr or Fe (CrPt₃, FePt, FePt₃ and Fe₃Pt) lay about as far below.", "r²SCAN can give a metal moments that are too large, or that the real one lacks, and can choose the wrong order."], "caution": "Some of these results are doubtful; see the notes after them.", "values": {"formation_energy_eV_per_atom": -0.113, "energy_above_hull_meV_per_atom": 62, "cohesive_energy_eV_per_atom": 5.62, "band_gap_eV": 0.0, "states_at_fermi_level_per_eV_per_atom": 0.07, "unenhanced_sommerfeld_coefficient_mJ_per_K2_per_mol_of_atoms": 0.16, "density_g_per_cm3": 4.09, "volume_Å3_per_atom": 12.5, "magnetic_order": "ferromagnetic", "kind_of_order_is_decided_in_this_method": true, "net_moment_μB_per_formula_unit": 1.0, "dimensions_of_bonding": 3, "is_polar": true, "nearest_neighbours_Å": {"C–C": 1.35, "Co–C": 1.89, "Ca–C": 2.63}, "neighbours": {"Ca": "8 C at 2.63 to 2.82 Å", "Co": "4 C at 1.89 to 1.98 Å [CoC₄, flat, with angles of 40 to 147°]", "C1": "1 C at 1.35 Å, 2 Co at 1.95 and 1.97 Å and 4 Ca at 2.65 to 2.71 Å", "C2": "1 C at 1.35 Å, 2 Co at 1.89 and 1.98 Å and 4 Ca at 2.63 to 2.82 Å"}, "shortest_distances_of_other_pairs_Å": {"Ca–Co": 2.92, "Co–Co": 3.68, "Ca–Ca": 3.7}, "lowest_mixture_of_other_formulas": [{"formula": "Ca2C3", "space_group": "C2/m", "share_of_atoms": 0.625, "formation_energy_eV_per_atom": -0.28, "structure_is_from": "our own calculations"}, {"formula": "Co", "share_of_atoms": 0.25}, {"formula": "C", "share_of_atoms": 0.125}], "energy_above_that_mixture_meV_per_atom": 62}, "structure": {"cell": {"a": 5.354, "b": 5.253, "c": 7.259, "beta": 101.52}, "sites": [["Ca", "4a", 0, 0.0698, 0], ["Co", "4a", 0.0469, 0.4401, 0.6942], ["C", "4a", 0.3165, 0.1861, 0.7747], ["C", "4a", 0.462, 0.0778, 0.9284]], "relaxed_in": "r²SCAN", "before_relaxation": {"source": "a calculated one from the Alexandria database", "space_group": "Cc", "cell": {"a": 5.314, "b": 5.289, "c": 7.268, "beta": 101.22}, "sites": [["Ca", "4a", 0, 0.0708, 0], ["Co", "4a", 0.0578, 0.4334, 0.6927], ["C", "4a", 0.3232, 0.1859, 0.775], ["C", "4a", 0.4724, 0.0751, 0.9274]]}}, "notes_on_the_results": {"notes": ["The states at the Fermi level are averaged over about 0.1 eV. Its bands overlap so little that this average may be what gives it most of them, so they and the Sommerfeld coefficient are only rough.", "Through its 8 C, Ca shares faces with 4 Ca, edges with 2 Ca and 8 Co, and corners with 8 Ca. Through its 4 C, Co shares edges with 8 Ca, and corners with 4 Co (Co–C–Co 144 to 146°).", "The formation energy is relative to fcc Ca, ferromagnetic fcc Co (lower in r²SCAN than its usual form) and graphite.", "Another structure of this formula, one from OQMD in space group Amm2, lies 5 meV per atom below the crystal. That structure has a formation energy of −0.118 eV per atom and 12.6 Å³ per atom, and is listed with 4 atoms in its primitive cell. On its own mesh of k-points, that structure's gap is zero in r²SCAN.", "It has no gap, as the valence and conduction bands overlap, by at least 0.06 eV."]}, "run_times": {"relaxation_and_ground_state": ["The learned potential PET-OMat, first guess at the structure, which DFT may not use (8 atoms): 7 s on 4 vCPUs (AMD EPYC).", "r²SCAN single point, 2 runs (8 atoms): 26 s (108 k-points, spin-polarised) and 26 s (384 k-points, light settings) on 4 vCPUs (Intel Xeon).", "r²SCAN single point, 17 runs (spin-polarised): from 12 s (8 atoms, 384 k-points, light settings) to 92 s (16 atoms, 432 k-points) on 16 vCPUs (Intel Xeon), summing to 8.3 min.", "r²SCAN relaxation, 3 runs (6 steps): from 21 s (8 atoms, 392 k-points) to 32 s (8 atoms, 392 k-points, spin-polarised) on 16 vCPUs (Intel Xeon), summing to 75 s.", "r²SCAN single point with band energies, 4 runs (8 atoms, 864 k-points, spin-polarised): from 25 s (bands at 20 k-points) to 1.8 min (bands at 624 k-points) on 16 vCPUs (Intel Xeon), summing to 3.2 min.", "Together these used 3.5 vCPU-hours."]}}